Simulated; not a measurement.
{"formula": "AuIr2Te4", "space_group": "Fd-3m", "property": "relaxed structure and formation energy", "method": {"name": "r²SCAN+rVV10", "program": "dft"}, "notes": ["A learned potential took the relaxation's first steps, and DFT finished it. No distortion of lower symmetry was looked for, except any that an order of spins or orbitals brings, so the crystal may be unstable against one.", "The values with spin–orbit coupling rest on a further run, with no atom moved. All the others leave it out.", "The hull is built from a list of measured and predicted phases of these elements, in the same method. Most of those were relaxed by a learned potential and then loosely by DFT, which in a few left the potential's cell as it was.", "In our tests the cohesive energies of 22 transition metals missed by 0.4 eV per atom on average, and a compound carries its elements' errors in proportion.", "The states at the Fermi level are averaged over about 0.1 eV.", "The formation energy is relative to fcc Au, fcc Ir and trigonal Te.", "Our list of phases has no other structure of this formula, so none was compared."], "structure": {"origin_choice": 2, "cell": {"a": 11.195}, "sites": [["Au", "8a", 0.125, 0.125, 0.125], ["Ir", "16d", 0.5, 0.5, 0.5], ["Te", "32e", 0.264, 0.264, 0.264]], "relaxed_in": "r²SCAN+rVV10", "before_relaxation": {"source": "a guess, made by putting other elements into another crystal's structure, and relaxing or resizing it with learned potentials", "space_group": "Fd-3m", "origin_choice": 2, "cell": {"a": 11.274}, "sites": [["Au", "8a", 0.125, 0.125, 0.125], ["Ir", "16d", 0.5, 0.5, 0.5], ["Te", "32e", 0.2645, 0.2645, 0.2645]]}}, "values": {"formation_energy_eV_per_atom": -0.263, "energy_above_hull_meV_per_atom": 29, "cohesive_energy_eV_per_atom": 4.41, "band_gap_eV": 0.0, "states_at_fermi_level_per_eV_per_atom": 0.48, "unenhanced_sommerfeld_coefficient_mJ_per_K2_per_mol_of_atoms": 1.14, "density_g_per_cm3": 10.34, "volume_Å3_per_atom": 25.06, "magnetic_order": "none", "formation_energy_with_spin_orbit_eV_per_atom": -0.261, "band_gap_with_spin_orbit_eV": 0.0, "states_at_fermi_level_with_spin_orbit_per_eV_per_atom": 0.34, "dimensions_of_bonding": 3, "is_polar": false, "nearest_neighbours_Å": {"Ir–Te": 2.65, "Au–Te": 2.69}, "neighbours": {"Au": "4 Te at 2.69 Å [AuTe₄ tetrahedron]", "Ir": "6 Te at 2.65 Å [IrTe₆ octahedron, angles 83 to 97°]", "Te": "3 Ir at 2.65 Å and 1 Au at 2.69 Å"}, "shortest_distances_of_other_pairs_Å": {"Ir–Ir": 3.96}, "lowest_mixture_of_other_formulas": [{"formula": "IrTe2", "space_group": "C2/m", "share_of_atoms": 0.857, "formation_energy_eV_per_atom": -0.341, "structure_is_from": "the Materials Project"}, {"formula": "Au", "share_of_atoms": 0.143}], "energy_above_that_mixture_meV_per_atom": 29}, "notes_on_the_results": {"notes": ["Through its 4 Te, Au shares corners with 12 Ir. Through its 6 Te, Ir shares edges with 6 Ir, and corners with 6 Au.", "The relaxed crystal is itself among the listed phases, one built by analogy with a form of CuIr₂S₄.", "No lower state came from starting with parallel or opposed spins."], "on_the_method": {"known_error": "On compounds with a large volume per atom in our tests, it missed measured formation enthalpies by 0.06 eV per atom and volumes by 1.7% on average. Its competing phases and elements may have used any of our builds. Put on one zero, their energies agreed within 0.13 meV per atom in nine of ten, but about one magnetic run in fifty ended in another state."}}, "run_times": {"relaxation_and_ground_state": ["The learned potential PET-MAD, first guess at the structure, which DFT may not use (14 atoms): 11 s on 4 vCPUs (AMD EPYC).", "r²SCAN+rVV10 single point, 7 runs (14 atoms): from 9 s (5×5×5 k-mesh, light settings) to 18 s (5×5×5 k-mesh, spin-polarised, light settings) on 4 vCPUs (AMD EPYC), summing to 98 s.", "r²SCAN+rVV10 single point, 3 runs (spin-polarised, light settings): from 14 s (14 atoms, 5×5×5 k-mesh) to 34 s (28 atoms, 64 k-points) on 16 vCPUs (AMD EPYC), summing to 75 s.", "r²SCAN+rVV10 relaxation (14 atoms, 5×5×5 k-mesh, 5 steps): 9 s on 16 vCPUs (AMD EPYC).", "r²SCAN+rVV10 single point with band energies (14 atoms, 5×5×5 k-mesh, bands at 47 k-points): 11 s on 16 vCPUs (AMD EPYC).", "r²SCAN+rVV10 single point with density of states (14 atoms, 4×4×4 k-mesh, 8×8×8 k-mesh for the density of states): 9 s on 16 vCPUs (AMD EPYC).", "r²SCAN+rVV10+SOC single point with density of states (14 atoms, 4×4×4 k-mesh, 8×8×8 k-mesh for the density of states): 22 s on 16 vCPUs (AMD EPYC).", "Together these used 41 vCPU-minutes."]}}